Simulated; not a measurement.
{"formula": "C10H8AgClN2", "space_group": "C2/c", "property": "Seebeck coefficient against doping and temperature", "of": {"carriers": "electrons"}, "method": {"name": "Boltzmann equation at a constant relaxation time, on r²SCAN's bands with spin–orbit coupling and without rVV10", "program": "The DFT code and BoltzTraP2 26.3.1", "known_error": "In our only tests with gaps over 1 eV in r²SCAN, on three oxides and TiCoSb, whose gaps reach 2.2 eV, it fell short of all 14 measured coefficients, typically by a third. Our checks add no k-points between the lines that a note describes, so a value can occasionally be off by several times what they show, above all where many bands cross near an edge, as in a supercell."}, "notes": ["Each mass is that of one parabolic band with as many electrons and the same conductivity or Seebeck coefficient.", "While one sign of carrier conducts, the coefficient depends on how the relaxation time changes with energy, and not on its length. The second set of values has scattering in proportion to the density of states, which in doped crystals missed measurements by more, nearly always falling short, and sometimes had the wrong sign.", "The highest power factor is sought among the dopings of 10¹⁷ to 10²¹ per cm³ that give the coefficient the carriers' own sign, and leave the Fermi level within 0.5 eV of the gap.", "Doping only moves the Fermi level in the static crystal's bands, which is crude at 10²¹ per cm³. Phonon drag and polarons are left out, and whether the crystal can be so doped or so heated isn't calculated.", "The remaining notes are on the crystal's structure and ground state.", "r²SCAN+rVV10 puts Cu's and Ag's filled d levels too high, so such a compound's gap is typically 0.6 to 1.1 eV too narrow, and can close."], "caution": "Some of these results are doubtful; see the notes after them.", "structure": {"cell": {"a": 12.827, "b": 13.328, "c": 5.833, "beta": 116.54}, "sites": [["Ag", "4e", 0, 0.0822, 0.25], ["C", "8f", 0.064, 0.3648, 0.3128], ["C", "8f", 0.1256, 0.3988, 0.1821], ["C", "8f", 0.1285, 0.3368, 0.5687], ["C", "8f", 0.2458, 0.4059, 0.3103], ["C", "8f", 0.2487, 0.3467, 0.6828], ["N", "8f", 0.1929, 0.1186, 0.4422], ["H", "8f", 0.0803, 0.4229, -0.0158], ["H", "8f", 0.086, 0.3039, 0.6749], ["H", "8f", 0.198, 0.1729, 0.1178], ["H", "8f", 0.2034, 0.068, 0.7849], ["Cl", "4e", 0, 0.8798, 0.25]], "relaxed_in": "r²SCAN+rVV10", "starting_structure": "a measured one from the Crystallography Open Database"}, "values": {"net_doping_per_cm3": [1e+18, 1e+19, 1e+20, 1e+21], "seebeck_coefficient_microvolt_per_K": {"300 K": [-745, -547, -349, -154], "600 K": [-786, -587, -388, -186], "900 K": [-728, -596, -398, -194]}, "seebeck_coefficient_with_scattering_by_density_of_states_microvolt_per_K": {"300 K": [-733, -535, -340, -174], "600 K": [-820, -621, -423, -228], "900 K": [-690, -626, -429, -225]}, "seebeck_coefficient_by_axis_microvolt_per_K": {"best conducting": {"300 K": [-765, -566, -368, -172], "600 K": [-798, -599, -400, -197], "900 K": [-726, -604, -406, -201]}, "second": {"300 K": [-701, -503, -304, -102], "600 K": [-738, -540, -341, -134], "900 K": [-743, -556, -356, -150]}, "third": {"300 K": [-687, -488, -289, -83], "600 K": [-725, -527, -328, -120], "900 K": [-732, -545, -346, -139]}}, "conductivity_over_relaxation_time_1e18_per_ohm_m_s": {"300 K": [0.0025, 0.025, 0.24, 2.1], "600 K": [0.0017, 0.017, 0.16, 1.5], "900 K": [0.0014, 0.013, 0.13, 1.2]}, "conductivity_over_relaxation_time_by_axis_1e18_per_ohm_m_s": {"best conducting": {"300 K": [0.0052, 0.052, 0.52, 4.7], "600 K": [0.004, 0.04, 0.4, 3.8], "900 K": [0.0035, 0.034, 0.33, 3.2]}, "second": {"300 K": [0.0015, 0.015, 0.14, 1.0], "600 K": [0.00068, 0.0068, 0.067, 0.54], "900 K": [0.00045, 0.0044, 0.043, 0.36]}, "third": {"300 K": [0.00067, 0.0067, 0.064, 0.42], "600 K": [0.00028, 0.0028, 0.027, 0.21], "900 K": [0.00017, 0.0017, 0.017, 0.13]}}, "undoped_seebeck_coefficient_microvolt_per_K": {"900 K": 787}, "undoped_seebeck_coefficient_with_scattering_by_density_of_states_microvolt_per_K": {"900 K": 913}, "undoped_seebeck_coefficient_by_axis_microvolt_per_K": {"best conducting": {"900 K": 814}, "second": {"900 K": 132}, "third": {"900 K": 156}}, "undoped_conductivity_over_relaxation_time_1e18_per_ohm_m_s": {"900 K": 0.0008}, "undoped_conductivity_over_relaxation_time_by_axis_1e18_per_ohm_m_s": {"best conducting": {"900 K": 0.0023}, "second": {"900 K": 6.7e-05}, "third": {"900 K": 2.6e-05}}, "undoped_carriers_of_each_sign_per_cm3": {"900 K": 6.4e+16}, "fermi_level_above_the_conduction_band_bottom_eV": {"300 K": [-0.17, -0.11, -0.05, 0.01], "600 K": [-0.39, -0.27, -0.16, -0.03], "900 K": [-0.62, -0.44, -0.26, -0.07]}, "conductivity_mass_in_electron_masses": {"300 K": [11, 11, 12, 14], "600 K": [17, 17, 17, 19], "900 K": [21, 21, 22, 23]}, "seebeck_mass_in_electron_masses": {"300 K": [7.0, 7.0, 7.0, 6.4], "600 K": [4.8, 4.8, 4.7, 4.3], "900 K": [3.5, 3.5, 3.4, 3.0]}, "highest_power_factor_over_relaxation_time_1e10_W_per_m_K2_s": {"300 K": 5.1, "600 K": 5.2, "900 K": 4.6}, "doping_at_that_power_factor_per_cm3": {"300 K": 7e+20, "600 K": 9e+20, "900 K": 9e+20}, "seebeck_coefficient_at_that_power_factor_microvolt_per_K": {"300 K": -190, "600 K": -197, "900 K": -201}, "gap_of_these_bands_eV": 1.6}, "ground_state": {"method": "r²SCAN+rVV10", "program": "dft", "energy_above_hull_meV_per_atom": 236, "magnetic_order": "none"}, "notes_on_the_results": {"notes": ["The undoped crystal's own electrons and holes change the coefficient by 10 μV/K or more up to 10¹⁸ per cm³ at 900 K, and the second set's often at heavier doping and lower temperature too. Those values hang on the gap, and on giving electrons and holes the same relaxation time. r²SCAN usually makes a gap too narrow. HSE06 gives these bands a gap of 2.66 eV.", "The electrons are so heavy that they may hop rather than move in bands, which the calculation assumes.", "The bands have a gap of 1.60 eV, against a gap of 1.62 eV without spin–orbit coupling.", "Within 0.3 eV of their bottom, the conduction bands have minima at a point near k = (0.42, 0, 0.37) (2 valleys). Here k is in the reciprocal axes of the conventional cell. Valleys with a barrier of under 15 meV between them count as one. Where two bands cross, the interpolation can make the crossing look like a valley.", "The sums count the calculated bands' states within 1.2 eV of the band edges, with BoltzTraP2's limit on the Fermi function's argument (fd._FD_XMAX) set to 60. For the second set, our script finds the mean squared velocity at each energy in bins of 0.005 meV, on up to eight randomly shifted k-meshes.", "BoltzTraP2 interpolated the bands from 1,968 k-points that symmetry leaves distinct, and misses further points near the edges by about 1 meV. The crystal's lattice planes lie up to 8.7 Å apart, so each k-point near a band edge was put on a line of 16 across the zone, at right angles to those planes. As a check, the sums were repeated with lines of half as many, with other random shifts. That changes the given tables of Seebeck coefficients and conductivities by 1% or less, with a coefficient's size taken as at least 86 μV/K and at most 500.", "The undoped values hang on the gap, and the coefficient above all on the assumption that electrons and holes have the same relaxation time. At 900 K they hold only for a perfect crystal, since a real one's defects can outnumber so few carriers. At 300 and 600 K so few carriers cross the gap that they aren't given.", "The values without an axis are for grains of all orientations side by side. In so low a symmetry the axes are the conductivity's principal ones, which are found anew at each doping and temperature. It can conduct under 5% as well along the second and along the third as it does at best, so the coefficient there is of little use."]}, "run_times": {"this_property": ["r²SCAN single point (44 atoms, 24 k-points): 13 s on 4 vCPUs (AMD EPYC).", "r²SCAN single point (44 atoms, 90 k-points): 16 s on 16 vCPUs (AMD EPYC).", "r²SCAN single point with band energies, 3 runs (44 atoms, 24 k-points): from 12 s (bands at 44 k-points) to 38 s (bands at 66 k-points) on 16 vCPUs, summing to 66 s.", "r²SCAN+SOC single point with band energies, 3 runs (44 atoms, 24 k-points): from 34 s (bands at 56 k-points) to 3.2 min (bands at 118 k-points) on 16 vCPUs (Intel Xeon), summing to 4.4 min.", "r²SCAN+SOC single point with band energies, 8 runs (44 atoms, 24 k-points): from 1.9 min to 23 min (both of those: bands at 225 k-points) on 16 vCPUs (Intel Xeon), summing to 79 min.", "BoltzTraP2, band interpolation and Boltzmann transport, 2 runs (44 atoms, 8 bands): 27 s (940 irreducible k-points) and 65 s (1,968 irreducible k-points) on 4 vCPUs (AMD EPYC).", "BoltzTraP2, band interpolation and search for valleys (44 atoms, 8 bands, 170 irreducible k-points): 3 s on 4 vCPUs (AMD EPYC).", "Together these used 23 vCPU-hours."]}}